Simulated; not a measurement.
{"formula": "TiVBi", "space_group": "I4/mmm", "property": "magnetic ordering temperature, exchange couplings and magnons", "method": {"name": "r²SCAN linear response, with a classical Monte Carlo", "program": "The DFT code and UppASD 6.0.2"}, "notes": ["The spins are turned slightly, with all the electrons free to relax, and the energy is mapped on E = −Σ J e·e over pairs of unit vectors, so a positive J favours parallel spins.", "The model leaves out anisotropy, which can hold a collinear order against a small gain.", "The Curie–Weiss temperature is much rougher than an ordering temperature, and can have the wrong sign where couplings compete.", "A coupling's neighbours are the number of such pairs that an atom of its first site has, on average.", "The values leave out spin–orbit coupling.", "The remaining notes are on the crystal's structure and ground state.", "r²SCAN+rVV10 can give a metal moments that are too large, or that the real one lacks, and can choose the wrong order."], "caution": "Some of these results are doubtful; see the notes after them.", "structure": {"cell": {"a": 3.369, "c": 22.9}, "sites": [["Ti", "4e", 0, 0, 0.1623], ["V", "4e", 0, 0, 0.2781], ["Bi", "4e", 0, 0, 0.4175]], "relaxed_in": "r²SCAN+rVV10", "starting_structure": "a calculated one from the Alexandria database"}, "values": {"neel_temperature_K": null, "mean_field_temperature_K": null, "curie_weiss_temperature_K": 933, "model_keeps_the_order": false, "magnon_bandwidth_meV": null, "mean_spins_with_what_they_induce_μB": {"V": 2.97}, "chief_couplings": [{"pair": "V–V", "distance_Å": 2.71, "neighbours": 4, "spins": "opposed", "J_meV": -20.3}, {"pair": "V–V", "distance_Å": 3.37, "neighbours": 4, "spins": "parallel", "J_meV": -5.2}, {"pair": "V–V", "distance_Å": 4.76, "neighbours": 4, "spins": "parallel", "J_meV": 24.4}, {"pair": "V–V", "distance_Å": 5.48, "neighbours": 8, "spins": "opposed", "J_meV": 2.1}, {"pair": "V–V", "distance_Å": 7.26, "neighbours": 4, "spins": "opposed", "J_meV": 4.9}, {"pair": "V–V", "distance_Å": 7.53, "neighbours": 8, "spins": "parallel", "J_meV": 5.9}, {"pair": "V–V", "distance_Å": 8.68, "neighbours": 8, "spins": "opposed", "J_meV": 4.2}, {"pair": "V–V", "distance_Å": 11.7, "neighbours": 8, "spins": "opposed", "J_meV": -0.2}]}, "ground_state": {"method": "r²SCAN+rVV10", "program": "dft", "energy_above_hull_meV_per_atom": 112, "magnetic_order": "antiferromagnetic"}, "notes_on_the_results": {"notes": ["The state that began with all its spins parallel has lost its moments, and lies 58 meV per spin above this order in r²SCAN+rVV10, which is far more than parallel spins do in the model. So its spins don't follow the model, and none of these values can be relied on.", "In this calculation it is a metal. The moment on Ti (0.48 μB) counts as induced, and not as a spin. Induced moments are by Hirshfeld's partitioning.", "All of one atom's couplings add up to: V +165 meV. In such a sum each counts as positive where it favours this order. The model fades them out between 12 and 24 Å, and each sum is of the faded ones, though the chief couplings are given whole. In the model, parallel spins lie 38 meV per spin below this order, with the structure held.", "Cooled in UppASD, the model ends in another collinear order, 38 meV per spin below this order. That gain is 31.5% of the cooled state's energy. In that state the V–V pairs at 2.71 Å that are opposed in this order have a mean cosine of +1.00, and the V–V pairs at 8.68 Å that are opposed in this order have a mean cosine of +1.00.", "In a classical Monte Carlo (UppASD) the cooled state orders at 803 K, against 933 K in mean field. Since that state isn't the collinear order that was calculated, neither of its temperatures is given as a value. Couplings from small turns may not hold so far from the calculated order, so they suggest only that turning some spins would lower it. In one direction its order has next to no stiffness, since its layers or chains are hardly coupled or since couplings cancel, and a lone layer or chain of such spins never quite orders. So the Monte Carlo's figure is only an estimate: the temperature at which the order spreads across the finite sample that was simulated, or across one of its layers. Whether and where the real crystal orders would depend on its anisotropy and on quantum fluctuations, which are left out.", "The response is on a k-mesh of 675 points, with a smearing of 0.1 eV.", "A metal's distant couplings converge slowly. In our test on 142 metals of up to 16 atoms, by the force theorem, a k-mesh 1.5 times as fine, with the couplings faded out by 36 Å, changed the mean-field temperature by a median 1%. It changed those stiffnesses and magnon speeds that we would give as values by a median 3%, and one in ten by over 14%, and it reversed the order's stability against small turns in 9 of the metals."]}, "run_times": {"this_property": ["r²SCAN single point (12 atoms, 64 k-points, spin-polarised, light settings): 18 s on 4 vCPUs (Intel Xeon).", "r²SCAN single point with exchange couplings (12 atoms, 675 k-points, spin-polarised): 33 min on 16 vCPUs (Intel Xeon).", "UppASD, classical Heisenberg Monte Carlo temperature scan with the model's ground state (4 spins and 1,744 couplings per cell, supercells of some thousands of spins): 25 min on 2 vCPUs (AMD EPYC).", "Together these used 9.7 vCPU-hours."]}}